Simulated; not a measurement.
{"formula": "YPd2Si", "space_group": "Pnma", "property": "electron–phonon coupling and superconductivity", "method": {"name": "Harmonic phonons and their coupling to the electrons by linear response in r²SCAN, without spin–orbit coupling, and then the isotropic Eliashberg equations, with an assumed μ* of 0.13, the conventional value (arXiv:cond-mat/9604124), which we take at the phonons' root mean square energy", "program": "dft", "known_error": "In our tests on 39 superconductors it gave 0.3 to 5.5 times the measured transition temperature, and typically 1.3 times, on 20 its λ was typically 1.5 times the value inferred from experiment, and a few metals that hardly superconduct, or don't, got transitions of up to 12 K."}, "notes": ["The mesh of phonons stands for a supercell 11 Å wide. The electrons' smearing of 0.4 eV, with which the phonons were calculated, can hide a weak charge-density wave. For the sums over the Fermi surface, the phonons and their coupling were interpolated onto a much denser mesh.", "A transition temperature of zero means that none was found down to 0.1 K."], "caution": "Some of these results are doubtful; see the notes after them.", "values": {"electron_phonon_coupling_lambda": 0.34, "lambda_by_the_element_that_moves": {"Y": 0.08, "Pd": 0.2, "Si": 0.06}, "three_lowest_branches_share_of_lambda_percent": 18, "most_strongly_coupled_share_of_the_zone_that_gives_half_of_lambda_percent": 37, "superconducting_temperature_K": 0.0, "superconducting_temperature_at_other_mu_star_K": {"0.10": 0.18, "0.16": 0}, "superconducting_temperature_anisotropic_K": 0.0, "sommerfeld_coefficient_with_phonon_enhancement_mJ_per_K2_per_mol_of_formula_units": 4.3, "states_of_both_spins_at_fermi_level_per_eV_per_atom": 0.35, "plasma_energy_eV": 2.4, "root_mean_square_fermi_speed_1e6_m_per_s": 0.34, "coupling_weighted_logarithmic_mean_phonon_energy_meV": 14, "coupling_weighted_root_mean_square_phonon_energy_meV": 19, "lambda_times_mean_square_phonon_energy_meV2": 120, "phonon_energy_below_which_half_of_lambda_lies_meV": 13, "highest_phonon_energy_meV": 43}, "structure": {"cell": {"a": 7.332, "b": 6.932, "c": 5.516}, "sites": [["Y", "4c", 0.0291, 0.25, 0.1425], ["Pd", "8d", 0.1768, 0.0521, 0.5939], ["Si", "4c", 0.377, 0.25, 0.857]], "relaxed_in": "r²SCAN", "starting_structure": "a calculated one from the Materials Project"}, "ground_state": {"method": "r²SCAN", "program": "dft", "energy_above_hull_meV_per_atom": 0, "magnetic_order": "none"}, "notes_on_the_results": {"notes": ["With an eighth of the points on the mesh for the Fermi surface, λ comes out within 1%. The full mesh's density of states is within 3% of the converged one. The phonons' own mesh wasn't refined. At q = (0, 0, 0.5), q = (0, 0.5, 0), q = (0.5, 0, 0) and q = (0.5, 0.5, 0.5) in the reciprocal axes of the cell that is given, where a distortion would double the primitive cell, the phonons are merely interpolated, so an instability there could be missed."]}, "run_times": {"this_property": ["r²SCAN single point (16 atoms, 36 k-points): 15 s on 4 vCPUs (Intel Xeon).", "r²SCAN single point (16 atoms, 336 k-points): 7 s on 16 vCPUs (AMD EPYC).", "r²SCAN relaxation (16 atoms, 160 k-points, 4 steps): 17 s on 16 vCPUs (Intel Xeon).", "r²SCAN DFPT electron–phonon coupling with its ground state, Boltzmann resistivity and Eliashberg equations (16 atoms, 108 k-points, 4-point q-mesh, 2,048-point fine k- and q-mesh): 46 min on 60 vCPUs (AMD EPYC).", "Together these used 47 vCPU-hours."]}}